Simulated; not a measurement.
{"property": "how strain changes a hop's barrier", "host": "diamond", "formula": "C", "defect": "an interstitial Ge", "symbol": "Ge_i", "method": "Plane-wave PAW DFT, in a supercell of 256 sites with one k-point away from Γ, Gaussian smearing of 0.01 eV and no symmetry, at 0 K and without vibrations, dispersion or spin–orbit coupling. The starts are the lowest form and the highest saddle of the lowest path for long-range travel that a search with elastic bands had found in r²SCAN, without strain and with an older build. r²SCAN relaxed the atoms to 0.005 eV/Å without strain, and to 0.01 at each strain of the series. The saddle, to twice those forces, came from a minimum-mode search that tested its curvature and order once but not its ends, and was mostly followed by relaxations across that mode and our own Newton steps along it. HSE06 and PBEsol each moved the atoms again, without strain. Each method has its own lattice and elastic constants, and its cutoff's middle is 450 eV in r²SCAN, 390 eV in HSE06 and 390 eV in PBEsol. Each relaxed cell was searched for lower electronic states. A strained one starts from the unstrained structure and magnetic order, so another form may come lower under strain. Dipoles come from the stress less the perfect supercell's, averaged over the defect's own symmetry. Charged formation energies have Kumagai and Oba's correction, with r²SCAN's static permittivity and its slope in the strain. Their dipoles take the band edge's own slope, in place of the program's estimated offset. A barrier is a plain difference of energies.", "known_error": "This kind missed its check against measurements. The main methods missed five measured migration volumes, all small, by 93% of their mean size on average. Only one was in a host with a gap, germanium, where r²SCAN has the right sign but over twice the size. No saddle's anisotropy was checked. A migration volume can depend on the supercell's size, mostly in oxides and Ge. In r²SCAN a larger supercell changed 13 of 77 migration volumes by over 10% and 0.5 Å³, with a median of 19% among those. Ten of them were among the 32 in oxides, and two among the five in Ge.", "definitions": "Strain and stress are positive in tension. The conventional cell's a lies along x and its b in the plane of x and y, and tensors are listed as xx, yy, zz, yz, xz and xy. The elastic dipole is minus the formation energy's slope in the strain, with the atoms' chemical potentials fixed. The relaxation volume is that energy's slope in the pressure, where 1 Å³ is 6.24 meV/GPa. It's the crystal's change of volume at a fixed number of sites. An atom's listed neighbours are only its nearest, and may leave out bonds that are over about a tenth longer. A charged defect's values depend on where its electrons go, and have the Fermi level tied to the valence band's top unless they name the conduction band. Where a strain splits either edge, dipoles and slopes take its mean. The barrier is the saddle's energy over the lowest form's, which needn't lie beside it, and leaves out the defect's formation. The migration dipole is the saddle's less the mean over the lowest form's orientations, and a positive migration volume means that pressure raises the barrier. Under biaxial strain the crystal is a film on the named plane with a free face, and under uniaxial stress a bar along the named direction with free sides, both by linear elasticity. Slopes are for the printed orientation under each equivalent plane or direction. The series takes at each sign the one that lowers the energy most, as if the defect could turn, and does so for the form and the saddle separately, so it gives the easiest copy of this hop, which needn't be enough for long-range travel. The barrier's slopes hold only while a strain splits the lowest form's orientations by less than kT.", "notes": ["In its lowest form the added Ge has taken a site of C, and the lattice nearby has made room for the C that it ousted.", "Another saddle on the path lay within 0.15 eV of this one, and could become the highest under strain.", "This charge needn't be the stable one at a given Fermi level.", "At a biaxial strain of +1% in r²SCAN, the saddle may have changed its form, as an atom moved 0.19 Å and its energy is 16 meV lower than the stresses account for.", "The series has no value for the saddle at a biaxial strain of -2% and a biaxial strain of -1%, since its run didn't finish."], "host_crystal": {"space_group": "Fd-3m", "a_b_c_Å": {"r²SCAN": [3.56, 3.56, 3.56], "HSE06": [3.545, 3.545, 3.545], "PBEsol": [3.554, 3.554, 3.554]}, "volume_per_atom_Å3": {"r²SCAN": 5.64, "HSE06": 5.57, "PBEsol": 5.61}, "bulk_modulus_GPa": {"r²SCAN": 451, "HSE06": 471, "PBEsol": 451}, "elastic_constants_in_r²SCAN_GPa": {"C11": 1113, "C12": 120, "C44": 588}, "band_gap_eV": {"r²SCAN": 4.36, "HSE06": 5.33, "PBEsol": 4.03}, "gap_under_pressure_meV_per_GPa": {"r²SCAN": 5.1, "HSE06": 5.3, "PBEsol": 5.0}}, "lowest_form": {"charge": 2, "net_spin_μB": 0, "structure_in_r²SCAN": {"point_group_within_0.04_Å": "m", "in_words": "One Ge has 4 C at 1.78 to 1.87 Å, and lies on a site of C, which in the perfect crystal has 4 neighbours at a mean 1.54 Å. One C has 3 C at 1.30 to 1.43 Å, and lies 0.59 Å from a site of C, which in the perfect crystal has 4 neighbours at a mean 1.54 Å. One C lies between the sites, with 3 C at 1.30 to 1.39 Å. The host's other largest moves are C by 0.40 Å.", "nearest_atoms_Å": ["Ge -1.16 -1.16 0.06", "C 0.45 0.45 0.59", "C 0.71 0.71 -0.65", "C 1.60 1.60 -1.07", "C -0.19 -0.19 -1.21", "C -0.42 1.47 1.09", "C 1.47 -0.42 1.09", "C -0.18 -2.24 1.07", "C -2.24 -0.18 1.07", "C -2.19 -2.19 -1.00"]}, "Bader_charges_and_volumes_in_r²SCAN": "Ge +1.60 e and 7.6 Å³; C -0.12 e and 5.5 Å³; C -0.13 e and 5.3 Å³", "elastic_dipole_eV": {"r²SCAN": [48.7, 48.7, 83.6, -8.0, -8.0, -4.1], "HSE06": [50.4, 50.4, 81.8, -8.8, -8.8, -4.0], "PBEsol": [47.6, 47.6, 80.8, -8.0, -8.0, -4.5]}, "relaxation_volume_Å3": {"r²SCAN": 21.4, "HSE06": 20.7, "PBEsol": 20.8}, "relaxation_volume_with_the_Fermi_level_at_the_conduction_band_Å3": {"r²SCAN": 23.1, "HSE06": 22.4, "PBEsol": 22.5}}, "saddle": {"charge": 2, "net_spin_μB": 0, "structure_in_r²SCAN": {"point_group_within_0.04_Å": "1", "in_words": "One Ge lies between the sites, with 8 C at 1.74 to 2.12 Å. One C lies between the sites, with 2 C at 1.33 to 1.42 Å and 1 Ge at 1.87 Å. A site of C, which in the perfect crystal has 4 neighbours at a mean 1.54 Å, is empty, with 2 C at 1.58 to 1.59 Å and 2 C at 1.78 to 1.79 Å from its middle. The host's other largest moves are C by 0.63 Å, C by 0.36 Å and C by 0.30 Å.", "nearest_atoms_Å": ["C -0.68 -0.16 -0.58", "Ge 0.77 0.39 0.47", "C -1.04 -1.41 -0.83", "C 0.42 0.44 -1.24", "C -1.18 0.64 0.84", "C 1.91 1.73 0.34", "C 0.96 -1.24 1.15", "C 1.84 -0.28 2.05", "C -0.01 1.61 1.94", "C 2.75 0.70 1.13"]}, "Bader_charges_and_volumes_in_r²SCAN": "Ge +1.95 e and 6.0 Å³; C -0.22 e and 5.4 Å³", "elastic_dipole_eV": {"r²SCAN": [56.8, 57.4, 61.6, 4.7, 35.9, 1.0], "HSE06": [57.5, 58.0, 61.4, 3.9, 35.4, 0.5], "PBEsol": [54.8, 56.6, 60.2, 3.8, 33.5, 0.0]}, "relaxation_volume_Å3": {"r²SCAN": 20.8, "HSE06": 20.1, "PBEsol": 20.3}, "relaxation_volume_with_the_Fermi_level_at_the_conduction_band_Å3": {"r²SCAN": 22.5, "HSE06": 21.8, "PBEsol": 21.9}}, "hop": {"largest_moves_between_its_ends": "C by (0.2, 0.2, 0.7) Å", "barrier_eV": {"r²SCAN": 5.21, "HSE06": 5.03, "PBEsol": 4.87}, "migration_dipole_eV": {"r²SCAN": [-3.5, -2.9, 1.2, 4.7, 35.9, 1.0], "HSE06": [-3.4, -2.8, 0.5, 3.9, 35.4, 0.5], "PBEsol": [-3.9, -2.1, 1.6, 3.8, 33.5, 0.0]}, "migration_volume_Å3": {"r²SCAN": -0.6, "HSE06": -0.7, "PBEsol": -0.5}, "slopes_of_the_barrier": {"meV_per_%_of_biaxial_strain": {"(0 0 1)": {"r²SCAN": 67, "HSE06": 64, "PBEsol": 64}, "(0 1 0)": {"r²SCAN": 16, "HSE06": 22, "PBEsol": 18}, "(1 0 0)": {"r²SCAN": 9, "HSE06": 15, "PBEsol": -5}}, "meV_per_%_of_strain_under_uniaxial_stress": {"[1 1 0]": {"r²SCAN": 23, "HSE06": 26, "PBEsol": 32}, "[1 -1 0]": {"r²SCAN": 43, "HSE06": 37, "PBEsol": 32}, "[1 0 -1]": {"r²SCAN": 372, "HSE06": 368, "PBEsol": 347}, "[0 1 1]": {"r²SCAN": -43, "HSE06": -32, "PBEsol": -41}, "[1 0 1]": {"r²SCAN": -356, "HSE06": -346, "PBEsol": -330}, "[0 1 -1]": {"r²SCAN": 52, "HSE06": 47, "PBEsol": 36}}}, "classical_rates_with_an_assumed_prefactor_of_1e13_per_s": {"at_400_°C": {"log10_of_hops_per_s": {"r²SCAN": -26.0, "HSE06": -24.7, "PBEsol": -23.5}, "factor_at_1_GPa_of_pressure": {"r²SCAN": 1.1, "HSE06": 1.1, "PBEsol": 1.1}, "range_of_the_methods_in_decades": 2.5}, "at_1000_°C": {"log10_of_hops_per_s": {"r²SCAN": -7.6, "HSE06": -6.9, "PBEsol": -6.3}, "factor_at_1_GPa_of_pressure": {"r²SCAN": 1.0, "HSE06": 1.0, "PBEsol": 1.0}, "range_of_the_methods_in_decades": 1.3}}}, "agreement_of_the_methods": "Each of the defect's volumes and slopes has 3 methods. Of the 14 that aren't close to zero, they differ on the sign of 1 (the biaxial slope for the barrier on (1 0 0)), and their range is a median 13% of the largest size.", "series_in_r²SCAN": {"hydrostatic_pressure": {"volume_change_%": [-1.5, 0.0, 1.5], "pressure_GPa": [6.97, 0.0, -6.56], "lowest_form": {"mean_distance_from_Ge_to_its_4_nearest_C_Å": [1.8, 1.807, 1.815]}, "saddle": {"mean_distance_from_Ge_to_its_4_nearest_C_Å": [1.782, 1.789, 1.796]}, "barrier_eV": [5.183, 5.21, 5.234]}, "biaxial_strain_on_(0 0 1)_unless_another_is_named": {"strain_%": [-2.0, -1.0, 0.0, 1.0, 2.0], "stress_GPa": [-26.07, -12.54, 0.0, 11.62, 22.38], "volume_change_per_unit_strain": 1.78, "lowest_form": {"plane": ["(0 0 1)", "(0 0 1)", null, "(0 1 0)", "(0 1 0)"], "mean_distance_from_Ge_to_its_4_nearest_C_Å": [1.791, 1.799, 1.807, 1.816, 1.825]}, "saddle": {"plane": [null, null, null, "(1 0 0)", "(1 0 0)"], "mean_distance_from_Ge_to_its_4_nearest_C_Å": [null, null, 1.789, 1.785, 1.793]}, "barrier_eV": [null, null, 5.21, 5.356, 5.549]}, "uniaxial_stress_along_[1 1 0]_unless_another_is_named": {"strain_%": [-1.0, 0.0, 1.0], "stress_GPa": [-12.3, 0.0, 11.54], "volume_change_per_unit_strain": 0.88, "lowest_form": {"direction": ["[1 1 0]", null, "[1 0 -1]"], "mean_distance_from_Ge_to_its_4_nearest_C_Å": [1.805, 1.807, 1.814]}, "saddle": {"direction": ["[1 0 -1]", null, "[1 0 1]"], "mean_distance_from_Ge_to_its_4_nearest_C_Å": [1.79, 1.789, 1.805]}, "barrier_eV": [5.017, 5.21, 4.999]}}, "run_times": ["r²SCAN relaxation and search for lower states of the perfect supercell, in the DFT code (256 atoms): 114 s on 8 vCPUs (AMD EPYC).", "r²SCAN relaxation and search for lower states, in the DFT code (257 atoms): 936 s on 8 vCPUs (Intel Xeon).", "r²SCAN relaxations and searches for lower states under strain of the perfect supercell, in the DFT code, 7 runs (256 atoms): 117 to 241 s each on 8 vCPUs (AMD EPYC).", "r²SCAN relaxations and searches for lower states under strain, in the DFT code (257 atoms): 795 s on 8 vCPUs (AMD EPYC).", "r²SCAN saddle search and search for lower states, in the DFT code (257 atoms): 1,691 s on 8 vCPUs (Intel Xeon).", "r²SCAN saddle searches and searches for lower states under strain, in the DFT code (257 atoms): 2,148 s on 8 vCPUs (AMD EPYC).", "HSE06 relaxation and search for lower states of the perfect supercell, in the DFT code (256 atoms): 571 s on 8 vCPUs (AMD EPYC).", "HSE06 relaxation and search for lower states, in the DFT code (257 atoms): 27 s on one H100.", "HSE06 saddle search and search for lower states, in the DFT code (257 atoms): 42 s on one H100.", "PBEsol relaxation and search for lower states of the perfect supercell, in the DFT code (256 atoms): 39 s on 8 vCPUs (AMD EPYC).", "PBEsol relaxation and search for lower states, in the DFT code (257 atoms): 80 s on 8 vCPUs (AMD EPYC).", "PBEsol saddle search and search for lower states, in the DFT code (257 atoms): 124 s on 8 vCPUs (AMD EPYC)."]}